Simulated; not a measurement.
{"formula": "Ba(H2S)(SH)2", "space_group": "Pmc2_1", "property": "orbital make-up of the electronic states", "method": {"name": "r²SCAN+rVV10, with Löwdin's projections of the states", "program": "our DFT code", "known_error": "In our tests on 61 crystals, our DFT code and VASP agreed within 0.05 eV on a centre and 1 point on a share nine times in ten, but another choice of orbitals often changes a share by 10 to 60% of itself, and typically moves a centre by 0.1 eV, or by 0.3 for an early metal's d and 0.7 for a metal's p."}, "notes": ["Our DFT code projects the states on free atoms' orbitals, made orthogonal by Löwdin's method, and our own script averages over energy, so counts and shares are approximate.", "A shell's centre is the mean energy of the middle 80% of its filled states, over all its element's atoms, and its marks are the means around their 10% and 90% points. Its count includes its share of the bonds, so a formally empty shell has one too.", "Energies are from the valence-band top, and states are counted down to −12 eV, or −17 for Ba 5p and S 3p. A shell may have gaps between its marks, so its centre is a mean and needn't be a level. Weight in a distant band can pull a mark far out, and the centre too.", "The shares of the highest filled and the lowest empty state are means over any states that are degenerate with them. Those within 0.3 eV can differ, since a flatter band nearby can outweigh that state.", "The rest of the states lies in shells that aren't named, such as most elements' outer s, or in no orbital, as between the atoms. Most metals' empty p shells aren't projected on, so their neighbours' counts and shares take in part of that weight.", "The empty d shell of Ba is projected on for the shares, and not for the counts.", "The d shell of Ba is wide enough to take in part of the neighbours' states, so its weight in the filled states can be too high.", "These states are calculated without spin–orbit coupling, which would split Ba 5p.", "The remaining notes are on the crystal's structure and ground state.", "The gap in r²SCAN+rVV10 is typically 20 to 30% too narrow, by our tests."], "values": {"filled_shells": {"Ba 5p": {"electrons_per_atom": 6.0, "centre_eV": -11.24, "lower_mark_eV": -12.1, "upper_mark_eV": -10.8}, "H 1s": {"electrons_per_atom": 0.6, "centre_eV": -4.98, "lower_mark_eV": -10.0, "upper_mark_eV": -3.5}, "S 3p": {"electrons_per_atom": 4.9, "centre_eV": -1.76, "lower_mark_eV": -4.8, "upper_mark_eV": -0.2}}, "shares_within_0.3_eV_of_the_valence_band_top_percent": {"S 3p": 93, "Ba 5d": 4, "the rest": 2}, "shares_within_0.3_eV_of_the_conduction_band_bottom_percent": {"Ba 5d": 64, "H 1s": 10, "S 3p": 7, "the rest": 19}, "shares_of_the_highest_filled_state_percent": {"S 3p": 96, "Ba 5d": 1, "the rest": 2}, "shares_of_the_lowest_empty_state_percent": {"Ba 5d": 69, "H 1s": 7, "S 3p": 6, "the rest": 18}}, "structure": {"cell": {"a": 4.536, "b": 8.057, "c": 8.242}, "sites": [["Ba", "2a", 0, 0.1374, 0], ["H", "2b", 0.5, 0.197, 0.3488], ["H", "2b", 0.5, 0.471, 0.8446], ["H", "4c", 0.2173, 0.3704, 0.5777], ["S", "2a", 0, 0.2579, 0.6179], ["S", "2b", 0.5, 0.0475, 0.2757], ["S", "2b", 0.5, 0.4178, 0.9995]], "relaxed_in": "r²SCAN+rVV10", "starting_structure": "a calculated one from the Open Quantum Materials Database"}, "ground_state": {"method": "r²SCAN+rVV10", "program": "our DFT code", "energy_above_hull_meV_per_atom": 0, "magnetic_order": "none"}, "notes_on_the_results": {"notes": ["The highest energy at which Ba 5p holds most of the states is −10.62 eV, and the next band begins 4.65 eV above that."]}, "run_times": {"this_property": ["Our DFT code, r²SCAN+rVV10 single point with density of states, 2 runs (16 atoms, 54 k-points, 588-point k-mesh for the density of states): 18 to 24 s each on 16 vCPUs (AMD EPYC).", "Of these, the runs added for the analysis of the shells (methods run: r²SCAN+rVV10) used 4.8 vCPU-minutes.", "Of these, the runs added for the analysis of the band edges (methods run: r²SCAN+rVV10) used 6.4 vCPU-minutes.", "A calculation may also rest on runs that weren't added for it."]}}